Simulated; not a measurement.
{"material": "amorphous Zn₃₃Ga₂₈Sn₂₁In₁₈ oxide", "family": "amorphous oxide semiconductors", "design": {"base": "Zn", "second": "Sn", "second_percent": 21, "third": "In", "third_percent": 18, "fourth": "Ga", "fourth_percent": 28}, "nominal_atomic_percent": {"Ga": 11.48, "In": 7.38, "O": 59.02, "Sn": 8.61, "Zn": 13.52}, "method": "One cell of this glass, which learned potentials quenched from the melt and DFT then relaxed. One cell's values scatter about the glass's. Springs kept the hot anions from pairing. So fast a quench leaves more disorder than a real glass has, and the composition may really crystallise or unmix. VASP then calculated the cells in r²SCAN+rVV10 at one k-point, without spin. A cell counts as relaxed if no force is over 0.15 eV/Å. A learned potential proposes how the ions follow a strain or a field, and directions in which it slides are pinned. That can leave one cell's modulus a fifth too high. The moduli are Voigt's averages, an upper bound. Neighbours are counted within 1.32 times the cation's usual distance to its three nearest anions, and their means are over the cations. The mean bond length averages each kind of bond's median. The formation energy is from the elements' crystals and molecules, whose runs had their own cutoff and k-meshes, with no correction. The electrons' responses are plain r²SCAN's. ε∞ is from our DFT code, by perturbation theory on a 3×3×3 mesh, with the cells as VASP had relaxed them. The ions' part of κ is VASP's, with Born charges from a finite field at one k-point. The spectrum is VASP's, of independent electrons on a 3×3×3 mesh, with the empty bands raised by HSE06's shift. Tauc's line is fitted where α is 30,000 to 200,000 per cm, and no gap is given where it ends well below the cells' lowest transitions. The index is at 633 nm, from our DFT code's ε∞, with that spectrum's dispersion.", "check_against_measurements": {"summary": "Against measurements on dense films and bulk glasses of oxides and oxynitrides, this method's mean error, and its root-mean-square error in a change, were: density 1% low and 5% (45 cases); Young's modulus 18% low and 21% (29 cases); index 1% high and 3% (34 cases); dielectric constant κ 3% low and 37% (76 cases); Tauc gap 13% low and 23% (31 cases, and 1 with no value). Over amorphous materials of all sorts, they were 1% high and 2% for 50 bond lengths, and 1% high and 13% for 53 coordination numbers. No formation energy or thermal conductivity was compared. Those cases had ε∞ from VASP's finite field at one k-point, so the index and κ with our DFT code's ε∞ haven't been compared with measurements.", "properties": {"density": {"bar": "met", "least_change_taken_as_resolved": "12%"}, "Young's modulus": {"bar": "missed, with an error in a change of 21% (23% among films), against a bar of 11% and 64% for predicting no change", "least_change_taken_as_resolved": "26%"}, "refractive index": {"bar": "missed, with an error in a change of 4.1% among films, against a bar of 3.5% and 19% for predicting no change", "least_change_taken_as_resolved": "7%"}, "dielectric constant κ": {"bar": "missed, with an error in a change of 37% (45% among films), against a bar of 15% and 90% for predicting no change", "least_change_taken_as_resolved": "57%"}, "mean bond length": {"bar": "missed, with an error in a change of 2.7% among films, against a bar of 2% and 22% for predicting no change", "least_change_taken_as_resolved": "4%"}, "mean coordination number": {"bar": "missed, with an error in a change of 13% (15% among films), against a bar of 10% and 69% for predicting no change", "least_change_taken_as_resolved": "17%"}}}, "atoms_in_the_cell": {"Ga": 11, "In": 7, "O": 58, "Sn": 9, "Zn": 13}, "density_g_per_cm3": 5.913, "youngs_modulus_gpa": 90.282, "mean_coordination": 4.95, "mean_bond_length_angstrom": 2.027, "formation_energy_ev_per_atom": -1.767, "static_dielectric_constant": 12.975, "refractive_index": 2.064, "bulk_modulus_gpa": 100.828, "shear_modulus_gpa": 33.419, "electronic_dielectric_constant": 4.059, "hse06_gap_between_levels_at_gamma_ev": 2.426, "failures": [], "structure_from_the_learned_potential": {"cubic_cell_side_angstrom": 10.802, "positions_angstrom": {"Ga": [[4.45, 5.168, 3.862], [5.637, 10.371, 8.89], [6.566, 4.164, 8.854], [10.028, 4.221, 2.749], [6.795, 2.78, 0.881], [9.784, 3.266, 7.139], [1.325, 6.238, 4.132], [2.187, 7.69, 0.503], [2.607, 0.795, 4.068], [0.789, 9.195, 5.79], [4.536, 0.472, 1.383]], "In": [[6.145, 0.479, 3.796], [1.993, 3.028, 2.072], [9.944, 3.803, 10.292], [7.627, 3.612, 5.223], [10.513, 8.671, 8.977], [4.407, 8.37, 3.109], [7.559, 6.765, 9.787]], "O": [[1.726, 8.882, 9.904], [6.862, 7.894, 3.678], [2.578, 8.38, 6.217], [8.194, 10.161, 0.188], [7.205, 0.33, 8.377], [1.378, 5.474, 5.871], [4.57, 0.358, 10.35], [3.168, 2.085, 5.299], [9.969, 10.171, 5.297], [6.439, 5.169, 4.298], [2.738, 8.857, 1.857], [1.595, 10.077, 4.228], [0.094, 7.968, 7.138], [1.021, 2.002, 3.845], [8.278, 0.432, 3.432], [9.039, 5.735, 2.388], [6.207, 8.621, 9.6], [0.406, 7.782, 4.3], [9.118, 4.766, 6.427], [3.173, 3.52, 0.052], [5.07, 7.309, 6.32], [9.491, 7.345, 10.05], [8.214, 4.664, 9.576], [5.504, 9.804, 1.983], [8.506, 2.035, 0.566], [0.607, 7.493, 1.452], [8.482, 7.475, 5.754], [9.808, 2.324, 8.772], [3.184, 6.687, 4.154], [1.396, 10.443, 7.164], [0.295, 10.772, 1.534], [5.878, 2.866, 10.009], [4.652, 1.295, 7.819], [3.113, 6.562, 8.288], [6.116, 2.043, 5.194], [2.993, 1.072, 2.176], [3.077, 6.157, 0.165], [9.017, 3.099, 3.718], [3.721, 4.006, 2.689], [6.89, 10.058, 5.414], [5.001, 6.441, 2.414], [5.868, 1.633, 1.983], [10.43, 10.705, 9.363], [5.855, 5.854, 9.112], [0.933, 4.67, 3.356], [0.599, 4.806, 9.205], [4.433, 9.396, 7.916], [7.438, 7.332, 0.994], [0.695, 2.664, 6.788], [4.041, 4.638, 5.626], [0.073, 3.426, 1.259], [2.006, 1.341, 9.607], [9.434, 9.026, 2.615], [3.521, 3.656, 8.194], [4.28, 10.256, 4.316], [6.394, 3.706, 7.109], [8.833, 1.985, 6.149], [6.439, 4.519, 1.336]], "Sn": [[2.515, 4.972, 9.407], [3.169, 6.432, 6.289], [0.76, 9.086, 2.725], [7.036, 6.106, 2.524], [3.949, 2.134, 9.506], [8.46, 9.073, 4.512], [9.087, 0.244, 1.658], [4.645, 2.809, 6.457], [0.683, 1.181, 8.114]], "Zn": [[9.961, 1.373, 4.547], [8.572, 0.774, 9.598], [10.016, 6.445, 6.43], [1.644, 3.424, 5.225], [4.482, 9.312, 5.989], [4.998, 7.467, 8.419], [1.305, 10.712, 10.714], [7.402, 0.751, 6.551], [2.544, 9.103, 8.096], [6.664, 9.082, 0.643], [9.477, 7.389, 1.274], [6.708, 6.87, 5.486], [4.446, 4.9, 1.068]]}}, "structure_relaxed_by_dft": {"cubic_cell_side_angstrom": 10.744, "positions_angstrom": {"Ga": [[4.419, 5.146, 3.817], [5.64, 10.286, 8.861], [6.51, 4.134, 8.805], [9.978, 4.148, 2.74], [6.763, 2.755, 0.892], [9.737, 3.295, 7.114], [1.289, 6.216, 4.067], [2.184, 7.655, 0.495], [2.58, 0.782, 4.042], [0.792, 9.156, 5.771], [4.489, 0.434, 1.366]], "In": [[6.071, 0.485, 3.783], [2.006, 3.008, 2.034], [9.891, 3.825, 10.24], [7.595, 3.591, 5.185], [10.433, 8.636, 8.957], [4.348, 8.323, 3.112], [7.517, 6.717, 9.737]], "O": [[1.712, 8.843, 9.849], [6.828, 7.846, 3.686], [2.594, 8.374, 6.149], [8.169, 10.091, 0.186], [7.185, 0.339, 8.349], [1.317, 5.501, 5.843], [4.545, 0.323, 10.277], [3.141, 2.097, 5.237], [9.887, 10.128, 5.315], [6.401, 5.126, 4.276], [2.715, 8.856, 1.832], [1.55, 10.024, 4.204], [0.134, 7.948, 7.136], [0.98, 1.964, 3.802], [8.175, 0.359, 3.445], [9.014, 5.693, 2.424], [6.225, 8.539, 9.541], [0.357, 7.747, 4.296], [9.07, 4.769, 6.341], [3.16, 3.494, 0.031], [5.056, 7.25, 6.29], [9.47, 7.251, 10.003], [8.175, 4.649, 9.479], [5.466, 9.721, 1.98], [8.48, 2.021, 0.596], [0.634, 7.389, 1.491], [8.455, 7.454, 5.782], [9.756, 2.339, 8.74], [3.141, 6.671, 4.088], [1.422, 10.44, 7.092], [0.284, 10.711, 1.523], [5.854, 2.812, 9.955], [4.641, 1.29, 7.734], [3.074, 6.538, 8.235], [6.078, 2.045, 5.163], [2.945, 1.052, 2.133], [3.081, 6.124, 0.156], [8.93, 3.011, 3.657], [3.734, 3.965, 2.638], [6.763, 9.984, 5.445], [4.983, 6.423, 2.385], [5.814, 1.611, 1.973], [10.376, 10.662, 9.31], [5.76, 5.792, 9.158], [0.946, 4.597, 3.364], [0.593, 4.788, 9.123], [4.422, 9.331, 7.889], [7.422, 7.281, 0.996], [0.707, 2.69, 6.75], [3.968, 4.639, 5.58], [0.095, 3.406, 1.232], [2.009, 1.338, 9.54], [9.38, 8.97, 2.609], [3.511, 3.641, 8.131], [4.227, 10.214, 4.29], [6.34, 3.744, 7.041], [8.783, 1.986, 6.14], [6.442, 4.505, 1.318]], "Sn": [[2.508, 4.945, 9.342], [3.128, 6.436, 6.238], [0.74, 9.035, 2.707], [7.013, 6.078, 2.527], [3.935, 2.104, 9.432], [8.384, 9.032, 4.517], [9.027, 0.238, 1.674], [4.596, 2.825, 6.404], [0.669, 1.194, 8.063]], "Zn": [[9.923, 1.344, 4.568], [8.538, 0.804, 9.565], [10.049, 6.416, 6.359], [1.61, 3.425, 5.16], [4.645, 9.289, 5.97], [4.95, 7.402, 8.401], [1.328, 10.669, 10.674], [7.317, 0.787, 6.526], [2.53, 9.083, 8.03], [6.639, 9.019, 0.661], [9.445, 7.323, 1.272], [6.706, 6.782, 5.503], [4.462, 4.886, 1.017]]}}, "run_times": ["r²SCAN response to a field in our DFT code, 4 runs (98 to 102 atoms): 27 to 32 s each on one H100."]}